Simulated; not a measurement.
{"formula": "CaMg3SiN4", "space_group": "I4_1/a", "property": "point defect", "of": {"defect": "Si vacancy"}, "method": {"name": "r²SCAN supercell at one k-point, searched from several starting structures in PBEsol, corrected for its size, and set against HSE06's band edges", "program": "VASP 6.6.1, with our DFT code for the band edges and the permittivity, and pydefect 0.10.1 for the correction", "known_error": "This sort of defect wasn't checked systematically, but donors' levels deeper than 0.1 eV were 0.4 eV from measured ones on average, and anion vacancies' 0.6 eV, and localised holes were up to 0.8 eV too deep; formation energies were 0.5 eV off for Schottky and Frenkel pairs, nearly all in halides, and a like calculation of neutral oxygen vacancies was 0.8 eV off."}, "notes": ["Charges from +4 to −4 were calculated, in a supercell of 72 atoms whose images lie 10.5 Å apart. There, at one mean-value k-point, away from Γ, VASP relaxed 70 defect structures with PBEsol, and then, with r²SCAN, the best at each charge that the defect held. A relaxation stops, often at its first step in the second functional, once it is predicted to gain under 4 meV more in the first or 8 meV in the second, and that gain is counted. One that runs out of steps may have up to 50 meV left. The size correction (after Kumagai and Oba) uses a static permittivity of 12.6 to 15.0 by axis.", "At a charge of −2 or above, the vacancy's holes can bond the anions around it in many ways. So further starting structures brought those anions together, or moved one towards the empty site. The most promising new structures, if any, were also relaxed in r²SCAN, and count where it finds them clearly lower. A still lower one isn't ruled out.", "N₂ is taken as no richer than at 1000 K and 1 bar, and all else is at 0 K.", "The remaining notes are on the crystal's structure and ground state.", "The gap in r²SCAN is typically 20 to 30% too narrow, by our tests."], "structure": {"origin_choice": 2, "cell": {"a": 11.376, "c": 13.413}, "sites": [["Ca", "16f", 0.2255, 0.0148, 0.4037], ["Mg", "16f", 0.0067, 0.3841, 0.3221], ["Mg", "16f", 0.0155, 0.0886, 0.0605], ["Mg", "16f", 0.0294, 0.094, 0.5612], ["Si", "16f", 0.0399, 0.0693, 0.8032], ["N", "16f", 0.0398, 0.3992, 0.9137], ["N", "16f", 0.0539, 0.4289, 0.699], ["N", "16f", 0.0877, 0.4226, 0.1843], ["N", "16f", 0.0992, 0.42, 0.4537]], "relaxed_in": "r²SCAN", "starting_structure": "a measured one from the Crystallography Open Database"}, "values": {"host_band_gap_eV": 3.7, "stable_charges": [4, 3, 2, 1, -1, -3, -4], "further_charges_may_be_stable": true, "transition_levels": [{"charges": "+4/+3", "above_valence_band_eV": 0.64, "below_conduction_band_eV": 3.07}, {"charges": "+3/+2", "above_valence_band_eV": 0.84, "below_conduction_band_eV": 2.87}, {"charges": "+2/+1", "above_valence_band_eV": 1.4, "below_conduction_band_eV": 2.3}, {"charges": "+1/-1", "above_valence_band_eV": 2.07, "below_conduction_band_eV": 1.64}, {"charges": "-1/-3", "above_valence_band_eV": null, "below_conduction_band_eV": null}, {"charges": "-3/-4", "above_valence_band_eV": null, "below_conduction_band_eV": null}], "formation_energy_with_fermi_level_at_valence_band_top_eV": {"+4": 1.68, "+3": 2.32, "+2": 3.15, "+1": 4.56, "0": 6.78, "-1": 8.69, "-2": null, "-3": null, "-4": null}, "formation_energy_with_fermi_level_in_mid_gap_eV": null, "growth_for_these_energies": {"favours_the_defect": "most", "chemical_potentials_from_elements_at_0_K_eV": {"Si": -2.99}, "in_equilibrium_with": ["N₂ gas at 1000 K and 1 bar", "solid Mg₃N₂ from the Materials Project", "solid CaMg₂N₂ from the Materials Project"]}, "opposite_growth": {"chemical_potentials_from_elements_at_0_K_eV": {"Si": -0.83}, "in_equilibrium_with": ["solid MgSiN₂ from the Materials Project", "solid CaMgSi from the Materials Project"], "adds_to_formation_energy_eV": 2.16}, "unpaired_electrons": {"+4": 0, "+3": 1, "+2": 0, "+1": 1, "-1": 1, "-3": null, "-4": null}, "capture_of_a_carrier": {"charge_before": -1, "captures": "hole", "zero_phonon_line_eV": 1.91, "relaxation_energy_eV": 0.85, "mean_phonon_energy_meV": 60, "huang_rhys_factor": 14.3, "classical_barrier_to_nonradiative_capture_eV": 0.33, "emission_peak_if_radiative_eV": 1.06, "emission_width_at_300_K_eV": 0.59}}, "ground_state": {"method": "r²SCAN", "program": "our DFT code", "energy_above_hull_meV_per_atom": 0, "magnetic_order": "none"}, "notes_on_the_results": {"notes": ["Aligned by the mean electrostatic potential, HSE06's valence-band top lies 0.58 eV below r²SCAN's, and its conduction-band bottom 0.02 eV above r²SCAN's, whose gap is 3.10 eV with the supercell's settings. Unless it is said below, a deep level stays put while those edges move, so its depth changes by that edge's shift.", "The level (+1/−1) takes more than one electron at once (negative U), and there the charge 0 lies 0.16 eV higher. The level (−1/−3) isn't settled, since if the localised hole comes out too deep, it comes out too near the valence band. At the level (−3/−4) the hole is localised on a single N (one with 2 Ca and 3 Mg neighbours). Its energy is taken from the orbital that it empties, in the distorted cell with that orbital filled, since r²SCAN would spread it out, and moves with the valence-band top from r²SCAN to HSE06.", "At a charge of −4, its 4 nearest N (at first 1.76 Å away) move by 0.2 to 0.5 Å outwards. At a charge of −1, with one unpaired electron and 79% of the atoms' spin on two N, one N atom nearby moves 1.0 Å, and then has 1 N at 1.40 Å, while 2 other N atoms move 0.5 to 0.6 Å. At a charge of +1, with one unpaired electron, one N atom nearby moves 2.2 Å, into the empty site, and then has 2 N at 1.34 Å. At a charge of +2, one N atom nearby moves 2.0 Å, into the empty site, and then has 2 N at 1.32 to 1.35 Å. At a charge of +3, with one unpaired electron and 63% of the atoms' spin on four N and two Mg, one N atom nearby moves 2.2 Å, into the empty site, and then has 3 N at 1.35 to 1.38 Å. At a charge of −3 the defect has the localised hole. 62% of its orbital is on one N, with 10% on one Ca and 8% on another N nearby. The first N's 3 bonds to Mg, of 1.97 to 2.05 Å, lengthen by between 0.04 and 0.07 Å, and its 2 bonds to Ca, of 2.26 to 2.34 Å, lengthen by between 0.09 and 0.22 Å.", "At a charge of −1 the defect can capture a hole from the valence-band top, which frees 1.91 eV. The atoms then move, by 2.6 amu^½ Å in mass-weighted distance, and give 0.85 eV to phonons, so the emission peaks at 1.06 eV. Of that relaxation, 0.28 eV is the correction for the cell's size, mostly for the ions' polarisation beyond it. The motion and its forces are only those within the cell. By the forces that set off that motion, the phonons' mean energy is 60 meV, and so the Huang–Rhys factor is 14. That makes the band 0.53 eV wide at half its height in the cold, and 0.59 eV at 300 K. The two states' parabolas cross 0.33 eV up, which is the classical barrier to capture without light. Any error in HSE06's gap passes into these energies. This capture is at the level (0/−1), 1.91 eV above the valence-band top and 1.79 eV below the conduction-band bottom. That isn't among the levels above, since the state at a charge of 0 misses being stable by 0.16 eV where it comes nearest. In that state, with two unpaired electrons and 83% of the atoms' spin on two N, its 4 nearest N (at first 1.76 Å away) move by up to 0.5 Å outwards and 0.4 Å inwards, and two N have formed a bond of 1.28 Å. Stiff modes rule the phonons' mean energy, so the Huang–Rhys factor is a lower bound. The hole is taken from its band's edge, though by this method it first traps itself in this crystal, by 0.24 eV, which would lower the zero-phonon line by as much. In our tests in GaN, this method's emission peaks were 0.15 to 0.9 eV too low.", "By this method a hole also traps itself in the perfect crystal, by 0.24 eV, so no more than the rest of its depth binds it to the defect.", "The size correction reaches 3.4 eV, so the energy at a charge of +4 and −4 is less sure. The charge +3 is stable by only 0.10 eV, which is within this method's error, so it may not be stable at all. Its structure at a charge of +4 isn't described here, and may differ by bonds that are broken or made. Each charge's spin was chosen at a k-point that splits degenerate levels, and in PBEsol unless another came close there, so a higher one may be the true one. At a charge of +3 it has in effect become N on Si's site beside a vacancy of N. No barrier to that change was calculated, so a plain vacancy may persist, with other levels. Only the nearest neighbours are listed, so longer bonds may be left out. HSE06 often makes so wide a gap too narrow, by a few tenths of an eV or, in the widest, by over 2 eV, so levels may lie further from one edge or both than is given, and one just inside the true gap may be missed. The edges' error also passes into the formation energies of charged states, and of those with a shallow or localised carrier.", "Separate calculations, on this crystal or similar ones, suggest that, at a charge of −2, −3 or −4, the vacancy may have a lower structure than this search found, in which an atom of another element has left its own site for the empty one. So the values that this is estimated to change most aren't given, and others may be off by some tenths of an eV. The other values and notes are for the structures that were found, which may persist behind a barrier that wasn't calculated."]}, "run_times": {"this_property": ["Our DFT code, r²SCAN single point (72 atoms, 16 k-points): 9 s on 16 vCPUs (AMD EPYC).", "Our DFT code, HSE06 single point with band energies (72 atoms, 2×2×2 k-mesh, bands at 1 k-point): 2.9 min on 32 vCPUs (AMD EPYC).", "Our DFT code, r²SCAN single point with band energies (72 atoms, 3×3×3 k-mesh, bands at 4 k-points): 15 s on 16 vCPUs (AMD EPYC).", "Our DFT code, r²SCAN DFPT Γ-point phonons, permittivity and Born charges with their ground state (72 atoms, 16 k-points, further k-points of its own for the field's response): 6.1 min on 16 vCPUs (AMD EPYC).", "pydefect, finite-size charge corrections, 76 runs: 2 to 4 s each on 4 vCPUs, summing to 3.2 min.", "Its runs, timed or not, include those on the perfect crystal, and any on an element, but not those behind its hull of competing phases."]}}